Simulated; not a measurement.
{"formula": "Li3YU2Te6", "space_group": "C2/m", "property": "magnetic ground state among collinear orders", "method": {"name": "r²SCAN+rVV10", "program": "dft", "known_error": "On compounds of Ce, Yb and the actinides in our tests, it told rightly whether a magnet has a net moment or is an antiferromagnet in 29 of 41, and gave moments to 30 of 43 that have no magnetic order. Its competing phases and elements may have used any of our builds. Put on one zero, their energies agreed within 0.13 meV per atom in nine of ten, but about one magnetic run in fifty ended in another state."}, "notes": ["The moments are spins alone, and a site's is that within a sphere whose radius is about 0.4 of its atom's shortest bond.", "The values with spin–orbit coupling rest on a further run, with no atom moved and the spins started along c. All the others leave it out. A small change in an actinide's spin doesn't show that the coupling matters little.", "A partly filled 5f shell has several states in r²SCAN, and a calculation can end in one that is up to 0.1 eV per atom above the lowest, with another gap and another ranking of the magnetic orders.", "The moments on uranium are the spins alone, without the orbital moment, which opposes the spin and is usually as large or larger. The real moments on uranium, and their order, may be quite different, or they may vanish.", "The ground state's band edges weren't searched for again with spin–orbit coupling, so its gap with that may be too wide. The ground state's two gaps alone don't show whether spin–orbit coupling has inverted the bands.", "With spin–orbit coupling a gap in r²SCAN+rVV10 is usually too narrow, unless the bands are inverted, so it needn't be nearer the real one than the gap without."], "caution": "Some of these results are doubtful; see the notes after them.", "values": {"magnetic_order": "antiferromagnetic", "kind_of_order_is_decided_in_this_method": true, "net_moment_μB_per_formula_unit": 0.0, "site_moments_μB": {"U": [2.74, -2.74]}, "with_spin_orbit": {"sizes_of_spin_moments_μB": {"U": 2.6}}, "without_it_on_the_same_k_points": {"sizes_of_spin_moments_μB": {"U": 2.74}}}, "structure": {"cell": {"a": 7.589, "b": 13.145, "c": 7.503, "beta": 109.7}, "sites": [["Li", "2a", 0, 0, 0], ["Li", "4g", 0, 0.3333, 0], ["Y", "2d", 0, 0.5, 0.5], ["U", "4h", 0, 0.1669, 0.5], ["Te", "4i", 0.2597, 0, 0.7594], ["Te", "8j", 0.2497, 0.1633, 0.2393]], "relaxed_in": "r²SCAN+rVV10", "starting_structure": "a calculated one from the Alexandria database"}, "ground_state": {"method": "r²SCAN+rVV10", "program": "dft", "energy_above_hull_meV_per_atom": 18}, "notes_on_the_results": {"notes": ["By their coarse meshes of k-points, the list's energies can be several meV off.", "Spins are opposed in 1/3 of the U–U pairs at 4.38 Å. The spins form (1 1 −1) layers 1.9 to 3.7 Å apart, two up and two down.", "This is the lowest state found from 11 collinear starts. The list's distances and energies, per U, are from rougher runs with fewer k-points, on the structure relaxed from parallel spins. With the full k-points, and relaxed only where that promised a gain, this state lies 12.0 meV per U below parallel spins. Relaxing this order promised next to no gain, so its structure is the one to which the parallel start relaxed. The list leaves out further states, from +8.1 up.", "In r²SCAN+rVV10, a gap as narrow as this crystal's is often half the real one, or less."]}}